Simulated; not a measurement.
{"formula": "TlWBr3Cl3", "space_group": "Cm", "property": "band gap", "method": {"name": "HSE06, without phonons or spin–orbit coupling", "program": "dft", "known_error": "In our one test on a magnet of a 4d or 5d metal HSE06's gap was about 2 eV wider than the measured one, and in 44 magnetic insulators of 3d metals it missed by 0.7 eV on average."}, "notes": ["Whether the gap is direct is judged in the zone of the magnetic cell, which is twice as large as the crystal's primitive cell and folds its bands.", "Spin–orbit coupling, which is left out, may narrow or close this gap.", "In our tests on 202 insulators with thallium, it took 0.15 eV off the gap in the median, and up to 1.0.", "An atomic sphere holds only a third to three quarters of a 4d or 5d ion's spin.", "The remaining notes are on the crystal's structure and ground state.", "The magnetic orders were compared without spin–orbit coupling, which is strong on W, and can change which is lowest.", "r²SCAN+U+rVV10 can choose the wrong magnetic order, or give one to a crystal that really has none.", "A U can give moments to a compound with one d electron that really has none, as it does the metal SrVO₃, and VO₂, whose ions really pair.", "With a U, an order of the d orbitals can distort a crystal far more than it really does."], "caution": "The crystal's structure or ground state is in some doubt; see the notes after the results.", "structure": {"cell": {"a": 11.392, "b": 7.444, "c": 7.705, "beta": 130.34}, "sites": [["Tl", "2a", 0, 0, 0], ["W", "2a", 0.2518, 0, 0.7341], ["Br", "2a", 0.9728, 0, 0.4203], ["Br", "4b", 0.2133, 0.2421, 0.9234], ["Cl", "2a", 0.5114, 0, 0.0456], ["Cl", "4b", 0.2862, 0.2222, 0.5532]], "relaxed_in": "r²SCAN+U+rVV10 (U = 3 eV on W)", "starting_structure": "a calculated one, made by putting other elements into a structure from the Materials Project or the Crystallography Open Database and relaxing it with the learned potential PET-OMat"}, "values": {"band_gap_eV": 0.97, "gap_type": "indirect", "least_direct_gap_eV": 1.2, "band_gap_with_spin_orbit_eV": null, "sizes_of_the_largest_moments_within_atomic_spheres_μB": {"W": 0.59}}, "ground_state": {"method": "r²SCAN+U+rVV10", "program": "dft", "energy_above_hull_meV_per_atom": 39, "band_gap_eV": 0.92, "band_gap_with_spin_orbit_eV": 0.91, "magnetic_order": "antiferromagnetic"}, "notes_on_the_results": {"notes": ["HSE06 with spin–orbit coupling isn't set up here for magnets. The change that the coupling makes in r²SCAN+U+rVV10 would leave a gap of 0.96 eV, but what it does to this partly filled shell there needn't hold in HSE06.", "The remaining notes are on the crystal's structure and ground state.", "The crystal's relaxation began in space group R3m with 8 atoms in the primitive cell, and didn't keep that symmetry.", "The gap in r²SCAN+U+rVV10 may be too narrow, but a U on Mo or W can also open a gap in a crystal that is really a metal."]}, "run_times": {"this_property": ["HSE06 single point with band energies, 2 runs (16 atoms, 18 k-points, bands at 7 k-points, spin-polarised): 2.1 to 3.9 min each on 16 vCPUs (Intel Xeon).", "PBEsol+U single point, 2 runs (16 atoms, 8 k-points, spin-polarised): 13 to 20 s each on 4 vCPUs (Intel Xeon).", "PBEsol+U search for the lowest filling of the orbitals (16 atoms, 8 k-points, spin-polarised, light settings): 1.9 min on 4 vCPUs (Intel Xeon).", "Together these used 1.8 vCPU-hours."]}}